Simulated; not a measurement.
{"formula": "GeBrF", "space_group": "P2_1/m", "property": "band gap", "method": {"name": "HSE06, without phonons or spin–orbit coupling, but for the values that name the coupling", "program": "dft", "known_error": "In our tests on 31 oxides and halides of Zn, Cd, Ga, In, Ge, Sn or Sb, HSE06's gap was nearly always narrower than the measured one, by 0.55 eV on average."}, "notes": ["HSE06's band edges were sought on its k-mesh, at points where the ground state's bands lie at or near their edges, and where its own levels pointed to a narrower gap. So a place that symmetry doesn't fix is usually taken from those bands, and is only rough.", "Coordinates of k are in the reciprocal axes of the conventional cell."], "caution": "The crystal's structure or ground state is in some doubt; see the notes after the results.", "structure": {"cell": {"a": 5.019, "b": 5.426, "c": 5.9, "beta": 120.97}, "sites": [["Ge", "2e", 0.3322, 0.25, 0.172], ["Br", "2e", 0.2835, 0.25, 0.5688], ["F", "2a", 0, 0, 0]], "relaxed_in": "r²SCAN+rVV10", "starting_structure": "a calculated one from the Alexandria database"}, "values": {"band_gap_eV": 3.3, "gap_type": "indirect", "valence_top_at": "near k = (0.33, 0, −0.5)", "conduction_bottom_at": "zone-boundary point k = (0, 0, 0.5)", "least_direct_gap_eV": 3.62, "least_direct_gap_at": "near k = (0.18, 0.02, −0.49)", "band_gap_with_spin_orbit_eV": 3.27}, "ground_state": {"method": "r²SCAN+rVV10", "program": "dft", "energy_above_hull_meV_per_atom": 40, "band_gap_eV": 2.74, "magnetic_order": "none"}, "notes_on_the_results": {"notes": ["The gap with spin–orbit coupling is HSE06's, less the 0.03 eV that the coupling takes from the gap in r²SCAN on this structure.", "The remaining notes are on the crystal's structure and ground state.", "The crystal's relaxation moved far from the starting structure."]}, "run_times": {"this_property": ["HSE06 single point with band energies (6 atoms, 72 k-points, bands at 7 k-points): 8 s on 16 vCPUs (AMD EPYC).", "r²SCAN single point, 2 runs (6 atoms): 3 s (72 k-points) and 14 s (280 k-points) on 4 vCPUs (Intel Xeon).", "r²SCAN single point with band energies, 3 runs (6 atoms, 72 k-points): from 7 s (bands at 15 k-points) to 18 s (bands at 139 k-points) on 4 vCPUs (Intel Xeon), summing to 37 s.", "r²SCAN+SOC single point with band energies (6 atoms, 72 k-points, with a search for the band edges over many further k-points): 10 s on 16 vCPUs (Intel Xeon).", "Together these used 8.4 vCPU-minutes.", "Of these, the runs added for a study of the band edges with spin–orbit coupling (methods run: r²SCAN, r²SCAN+SOC) used 6.3 vCPU-minutes.", "A calculation may also rest on runs that weren't added for it."]}}